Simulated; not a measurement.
{"material": "amorphous Ti₄₈Zr₂₉Si₂₃ oxide", "nominal_atomic_percent": {"O": 66.67, "Si": 7.67, "Ti": 16.0, "Zr": 9.67}, "how_its_cells_were_made": "The learned potential PET-MAD-S 1.6 cooled 6 melts of about 100 atoms (starting temperature 3200 to 4200 K) at 71 to 93 K/ps, with its pressure corrected to DFT's, to 45% of their starting temperature, and then to 300 K in a few ps. VASP, in r²SCAN+rVV10 without spin, then relaxed each glass's atoms and volume at 0 K. Springs kept the hot anions from pairing. So fast a quench leaves more disorder than a real glass has, and the composition may really crystallise or unmix.", "cell": "Number 4 of 6. One cell's values scatter about the glass's.", "atoms_in_the_cell": {"O": 68, "Si": 8, "Ti": 16, "Zr": 10}, "structure": {"method": "A learned potential's quench, last relaxed in r²SCAN+rVV10 by our DFT code.", "cubic_cell_side_angstrom": 11.025, "positions_angstrom": {"O": [[3.63, 5.94, 6.22], [1.23, 4.69, 8.56], [2.37, 10.21, 8.03], [8.98, 1.26, 9.83], [0.83, 9.99, 2.59], [8.13, 9.05, 1.66], [6.36, 6.57, 9.05], [3.15, 3.54, 7.34], [2.19, 9.41, 10.82], [4.63, 10.71, 4.67], [3.66, 5.98, 9.32], [5.33, 3.65, 6.07], [8.05, 4.97, 7.5], [0.57, 0.54, 9.59], [6.29, 7.34, 2.46], [3.14, 7.19, 0.58], [1.28, 1.33, 3.95], [9.69, 0.03, 7.48], [6.91, 3.6, 2.37], [9.75, 1.16, 5.16], [5.27, 7.89, 4.75], [7.98, 6.97, 5.65], [1.24, 7.34, 5.45], [10.32, 5.9, 6.41], [2.23, 4.36, 0.03], [1.49, 4.73, 5.37], [9.85, 5.67, 9.89], [6.61, 1.38, 5.01], [5.28, 10.69, 9.0], [2.0, 7.28, 8.01], [2.13, 6.82, 2.91], [8.8, 5.95, 2.02], [9.6, 10.36, 3.43], [9.74, 2.49, 1.29], [4.19, 8.52, 8.94], [7.76, 10.04, 9.32], [7.76, 0.88, 2.63], [10.64, 5.94, 3.84], [10.16, 10.8, 0.55], [6.09, 9.01, 7.09], [3.99, 2.19, 4.33], [0.31, 5.29, 1.36], [8.84, 7.21, 8.18], [2.56, 3.63, 2.89], [9.57, 2.64, 7.56], [5.73, 9.92, 2.37], [8.26, 3.65, 9.77], [0.77, 1.67, 6.88], [7.5, 9.83, 4.76], [6.06, 8.55, 0.14], [3.36, 8.98, 3.13], [3.17, 8.82, 6.12], [4.83, 5.13, 0.95], [6.64, 1.88, 8.07], [3.64, 0.44, 2.31], [4.12, 5.49, 3.71], [2.98, 1.56, 9.36], [10.89, 3.01, 9.88], [7.08, 5.41, 10.96], [1.0, 6.85, 10.27], [5.3, 3.89, 9.18], [0.02, 8.88, 8.22], [6.43, 1.42, 11.0], [1.44, 1.61, 1.12], [4.52, 1.1, 6.71], [9.76, 8.52, 10.44], [0.65, 9.95, 5.6], [10.79, 7.79, 1.9]], "Si": [[5.02, 1.23, 5.13], [6.54, 8.7, 1.67], [4.36, 10.27, 3.1], [8.79, 6.25, 6.82], [0.41, 5.93, 5.23], [10.35, 6.21, 2.27], [9.37, 2.7, 9.16], [10.2, 1.35, 6.73]], "Ti": [[0.23, 10.88, 4.14], [5.28, 5.34, 10.14], [0.65, 4.98, 10.54], [8.07, 0.46, 4.33], [9.84, 9.5, 1.82], [10.87, 1.53, 0.35], [8.09, 5.47, 9.29], [2.82, 7.72, 9.85], [5.13, 2.86, 7.6], [6.77, 0.7, 9.41], [6.77, 8.36, 5.5], [1.4, 8.77, 6.8], [2.72, 5.58, 7.79], [2.26, 10.96, 9.68], [10.47, 7.43, 9.31], [2.44, 1.81, 2.7]], "Zr": [[9.8, 10.33, 9.33], [4.32, 10.08, 7.23], [1.61, 2.66, 8.36], [1.88, 8.46, 1.75], [6.26, 8.6, 9.22], [3.47, 4.11, 5.02], [6.85, 5.51, 1.89], [7.71, 2.24, 1.26], [2.97, 5.28, 1.77], [3.39, 7.28, 4.6]]}}, "density": {"method": "The volume that VASP's r²SCAN+rVV10 gave after the learned potential's quench.", "known_error": "It was 4% from the measured density (root mean square) in 45 oxide glasses and dense films.", "g_per_cm3": 3.71}, "thermal_conductivity": {"method": "Calculated by the harmonic theory of Allen and Feldman, in r²SCAN+rVV10 without spin, by our plane-wave PAW DFT code. That relaxed the cell's atoms again at its volume, to 0.003 eV/Å, and found its force constants by perturbation theory, at 500 eV and Γ. They were interpolated to 4×4×4 wavevectors, with the long-ranged forces of the Born charges. A mode's diffusivity sums its couplings to the others by the heat flux, and we gave that sum's delta function a Gaussian's standard deviation of 1.2 meV, which is four spacings of the lower half of the modes. The modes have Bose–Einstein statistics, and the structure is frozen at every temperature. Anharmonicity, the long free paths of sound waves, any electrons' heat and a film's interfaces are left out.", "known_error": "It usually reads low, and it failed its check on films. For about 55 bulk oxide glasses at room temperature, it gave a median 0.8 of the measured value, and 0.65 to 1.1 for eight in ten. About a quarter of those were measured as diffusivities, which we multiplied by our own heat capacities. For 19 oxide and nitride films the median was 0.8 too, but that range was 0.5 to 1.6, and it predicted the changes between one laboratory's films no better than assuming none. In–Zn and In–Ga–Zn oxides read 0.45 to 0.75, and no oxide of Hf or Zr could be checked. Other temperatures are nearly unchecked, and the cold values can be much lower still, as Si₃N₄'s was at 100 K.", "cautions": ["Some of these results are doubtful; see the notes after them."], "at_300_k_w_per_m_k": 0.918, "along_x_y_and_z_at_300_k_w_per_m_k": [0.962, 0.878, 0.914], "by_temperature_w_per_m_k": {"100 K": 0.451, "150 K": 0.629, "200 K": 0.757, "250 K": 0.85, "300 K": 0.918, "400 K": 1.01, "500 K": 1.06, "600 K": 1.09}, "notes_on_the_results": {"cautions": ["In this cell, some interpolated modes away from Γ are imaginary, and are left out."]}}, "dielectric_response": {"method": "Perturbation theory in r²SCAN+rVV10 by our DFT code, on a shifted 2×2×2 mesh, with the ions' part from the harmonic modes at Γ. One soft mode can dominate that part in a cell.", "known_error": "These weren't themselves checked against measurements. In 356 oxide cells both constants were a median 2% above those of a method in VASP, whose static constant erred by about 25% against measured oxides. That one was 1.6 to 1.8 times too high for five of nine films with much La or Zr, and only 0.4 to 0.6 of the four highest measured constants, those of Nb₂O₅, SrTa₂O₆, LaLuO₃ and a bismuth borate.", "electronic_dielectric_constant": 4.0, "static_dielectric_constant": 14.9, "mean_born_charges_e": {"O": -2.31, "Si": 3.72, "Ti": 4.71, "Zr": 5.18}}, "run_times": ["r²SCAN+rVV10 relaxation, perturbation theory with a field and Allen–Feldman sums in our DFT code (102 atoms): 564 s on 16 vCPUs (AMD EPYC)."]}